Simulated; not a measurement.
{"formula": "Ba4Au2In", "space_group": "Cmmm", "property": "relaxed structure and formation energy", "method": {"name": "r²SCAN", "program": "dft", "known_error": "On alloys and other crystals with few anions or none in our tests, it missed measured formation enthalpies by 0.05 eV per atom and volumes by 1.5% on average. Its competing phases and elements may have used any of our builds. Put on one zero, their energies agreed within 0.13 meV per atom in nine of ten, but about one magnetic run in fifty ended in another state."}, "notes": ["A learned potential took the relaxation's first steps, and DFT finished it. No distortion of lower symmetry was looked for, except any that an order of spins or orbitals brings, so the crystal may be unstable against one.", "The values with spin–orbit coupling rest on a further run, with no atom moved. All the others leave it out.", "The hull is built from a list of measured and predicted phases of these elements, in the same method. Most of those were relaxed by a learned potential and then loosely by DFT, which in a few left the potential's cell as it was.", "In our tests the cohesive energies of 22 transition metals missed by 0.4 eV per atom on average, and a compound carries its elements' errors in proportion.", "The states at the Fermi level are averaged over about 0.1 eV.", "A label such as Ba1 counts that element's sites, in the structure's order.", "The formation energy is relative to bcc Ba, fcc Au and tetragonal In.", "Our list of phases has no other structure of this formula, so none was compared."], "values": {"formation_energy_eV_per_atom": -0.579, "energy_above_hull_meV_per_atom": 60, "cohesive_energy_eV_per_atom": 3.06, "band_gap_eV": 0.0, "states_at_fermi_level_per_eV_per_atom": 0.89, "unenhanced_sommerfeld_coefficient_mJ_per_K2_per_mol_of_atoms": 2.09, "density_g_per_cm3": 6.51, "volume_Å3_per_atom": 38.55, "magnetic_order": "none", "formation_energy_with_spin_orbit_eV_per_atom": -0.573, "band_gap_with_spin_orbit_eV": 0.0, "states_at_fermi_level_with_spin_orbit_per_eV_per_atom": 0.88, "dimensions_of_bonding": 3, "is_polar": false, "nearest_neighbours_Å": {"Ba–Au": 3.52, "Ba–In": 3.54}, "neighbours": {"Ba1": "4 Au at 3.52 Å, 2 In at 3.54 Å and 6 Ba (4 at 4.05 and 2 at 4.12 Å)", "Ba2": "4 Au (2 at 3.53 and 2 at 3.55 Å), 2 In at 3.54 Å and 5 Ba (4 at 4.05 and 1 at 4.06 Å)", "Au": "8 Ba (4 at 3.52, 2 at 3.53 and 2 at 3.55 Å)", "In": "8 Ba at 3.54 Å"}, "lowest_mixture_of_other_formulas": [{"formula": "BaAu", "space_group": "Pnma", "share_of_atoms": 0.571, "formation_energy_eV_per_atom": -0.789, "structure_is_from": "the Materials Project"}, {"formula": "Ba28In11", "space_group": "Imm2", "share_of_atoms": 0.328, "formation_energy_eV_per_atom": -0.395, "structure_is_by_analogy": true}, {"formula": "BaIn", "space_group": "Cmcm", "share_of_atoms": 0.101, "formation_energy_eV_per_atom": -0.579, "structure_is_from": "the Materials Project"}], "energy_above_that_mixture_meV_per_atom": 60}, "structure": {"cell": {"a": 8.247, "b": 11.49, "c": 5.696}, "sites": [["Ba", "4e", 0.25, 0.25, 0], ["Ba", "4h", 0.2541, 0, 0.5], ["Au", "4j", 0, 0.249, 0.5], ["In", "2a", 0, 0, 0]], "relaxed_in": "r²SCAN", "before_relaxation": {"source": "a calculated one from the Alexandria database", "space_group": "Cmmm", "cell": {"a": 8.322, "b": 11.58, "c": 5.751}, "sites": [["Ba", "4e", 0.25, 0.25, 0], ["Ba", "4h", 0.2525, 0, 0.5], ["Au", "4j", 0, 0.2501, 0.5], ["In", "2a", 0, 0, 0]]}}, "notes_on_the_results": {"notes": ["No moments survive from a start with parallel spins."]}, "run_times": {"relaxation_and_ground_state": ["The learned potential PET-MAD, first guess at the structure, which DFT may not use (7 atoms): 13 s on 4 vCPUs (AMD EPYC).", "r²SCAN single point, 3 runs (7 atoms): from 13 s (120 k-points, light settings) to 30 s (120 k-points, spin-polarised, light settings) on 4 vCPUs (Intel Xeon), summing to 66 s.", "r²SCAN relaxation, 2 runs (7 atoms): 12 s (160 k-points, 5 steps) and 14 s (360 k-points, 4 steps) on 16 vCPUs (Intel Xeon).", "r²SCAN single point with band energies (7 atoms, 192 k-points, bands at 138 k-points): 19 s on 16 vCPUs (Intel Xeon).", "r²SCAN single point with density of states (7 atoms, 64 k-points, 512-point k-mesh for the density of states): 34 s on 4 vCPUs (Intel Xeon).", "r²SCAN+SOC single point with density of states (7 atoms, 64 k-points, 512-point k-mesh for the density of states): 28 s on 16 vCPUs (Intel Xeon).", "Together these used 27 vCPU-minutes."]}}